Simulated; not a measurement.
{"formula": "NaFeV2O7", "space_group": "C2", "property": "relaxed structure and formation energy", "method": {"name": "r²SCAN+U (U = 2.5 eV on Fe and 1 eV on V)", "program": "dft", "known_error": "On oxides and halides with a U in our tests, it missed measured formation enthalpies by 0.03 eV per atom and volumes by 1% on average. Its competing phases and elements may have used any of our builds. Put on one zero, their energies agreed within 0.13 meV per atom in nine of ten, but about one magnetic run in fifty ended in another state."}, "notes": ["A learned potential took the relaxation's first steps, and DFT finished it. No distortion of lower symmetry was looked for, except any that an order of spins or orbitals brings, so the crystal may be unstable against one.", "The hull is built from a list of measured and predicted phases of these elements, in the same method. Most of those were relaxed by a learned potential and then loosely by DFT, which in a few left the potential's cell as it was.", "The energies of the metals with a U, and of O₂, F₂ and Cl₂, each have a shift that is fitted to measured formation enthalpies.", "A label such as O1 counts that element's sites, in the structure's order.", "The formation energy is relative to bcc Na, Fe's fitted energy, V's fitted energy and O₂'s fitted energy.", "Our list of phases has no other structure of this formula, so none was compared.", "Its gap is called direct or indirect in the zone of the magnetic cell, which is twice as large as the crystal's primitive cell and folds its bands.", "In our tests on oxides, the gap in r²SCAN with a U missed measured ones by 0.5 eV on average, and was about as often too wide as too narrow.", "r²SCAN+U can choose the wrong magnetic order, or give one to a crystal that really has none."], "values": {"formation_energy_eV_per_atom": -2.224, "energy_above_hull_meV_per_atom": 1, "band_gap_eV": 2.74, "gap_is_direct": false, "least_direct_gap_eV": 2.82, "density_g_per_cm3": 3.47, "volume_Å3_per_atom": 12.75, "magnetic_order": "antiferromagnetic", "kind_of_order_is_decided_in_this_method": true, "net_moment_μB_per_formula_unit": 0.0, "dimensions_of_bonding": 3, "is_polar": true, "nearest_neighbours_Å": {"V–O": 1.69, "Fe–O": 2.0, "Na–O": 2.27}, "neighbours": {"Na": "8 O (4 at 2.27 to 2.31 and 4 at 2.86 to 3.01 Å)", "Fe": "6 O (4 at 2.00 and 2 at 2.04 Å) [FeO₆ octahedron, angles 84 to 101°]", "V": "4 O (3 at 1.69 and 1 at 1.79 Å) [VO₄ tetrahedron, angles 105 to 112°]", "O1": "2 V at 1.79 Å (133° apart) and 2 Na at 2.86 Å", "O2 and O4": "1 V at 1.69 Å, 1 Fe at 2.00 to 2.04 Å and 1 Na at 2.27 to 2.31 Å", "O3": "1 V at 1.69 Å, 1 Fe at 2.00 Å (V–O–Fe 159°) and 1 Na at 3.01 Å"}, "shortest_distances_of_other_pairs_Å": {"Na–V": 3.17, "Na–Fe": 3.26, "V–V": 3.28, "Fe–V": 3.36}, "lowest_mixture_of_other_formulas": [{"formula": "Na3Fe2V3O12", "space_group": "Ia-3d", "share_of_atoms": 0.545, "formation_energy_eV_per_atom": -2.235, "structure_is_by_analogy": true}, {"formula": "Fe2V4O13", "space_group": "P2_1/c", "share_of_atoms": 0.345, "formation_energy_eV_per_atom": -2.169, "structure_is_from": "the Materials Project"}, {"formula": "NaV3O8", "space_group": "P2_1/m", "share_of_atoms": 0.109, "formation_energy_eV_per_atom": -2.35, "structure_is_from": "the Materials Project"}], "energy_above_that_mixture_meV_per_atom": 1}, "structure": {"cell": {"a": 7.147, "b": 8.405, "c": 4.789, "beta": 102.88}, "sites": [["Na", "2a", 0, 0, 0], ["Fe", "2a", 0, 0.3876, 0], ["V", "4c", 0.2102, 0.7293, 0.4153], ["O", "2b", 0, 0.8137, 0.5], ["O", "4c", 0.121, 0.212, 0.2771], ["O", "4c", 0.1547, 0.5524, 0.2515], ["O", "4c", 0.2214, 0.3603, 0.8119]], "relaxed_in": "r²SCAN+U (U = 2.5 eV on Fe and 1 eV on V)", "before_relaxation": {"source": "a calculated one from the Open Quantum Materials Database", "space_group": "C2", "cell": {"a": 6.967, "b": 8.429, "c": 4.783, "beta": 102.55}, "sites": [["Na", "2a", 0, 0, 0], ["Fe", "2a", 0, 0.3886, 0], ["V", "4c", 0.216, 0.7267, 0.4134], ["O", "2b", 0, 0.8111, 0.5], ["O", "4c", 0.1121, 0.2104, 0.2738], ["O", "4c", 0.1634, 0.5478, 0.2477], ["O", "4c", 0.2234, 0.366, 0.8149]]}}, "notes_on_the_results": {"notes": ["Through its 8 O, Na shares edges with 3 Fe and 2 V, and corners with 2 Na and 6 V. Through its 6 O, Fe shares edges with 3 Na, and corners with 6 V. Through its 4 O, V shares an edge with 1 Na, and corners with 3 Na, 3 Fe and 1 V (V–O–V 133°).", "The relaxed crystal is itself among the listed phases, one from OQMD.", "Occupations of the d shells' natural orbitals, out of 1 for each spin, with U = 2.5 eV on Fe and 1 eV on V: Fe, majority 0.99 × 3, 0.98 × 2 and minority 0.24, 0.23, 0.10, 0.09, 0.08; V, majority 0.36 × 2, 0.32, 0.30, 0.28 and minority 0.36, 0.34, 0.32, 0.29, 0.28."]}, "run_times": {"relaxation_and_ground_state": ["The learned potential PET-OMat, first guess at the structure, which DFT may not use (11 atoms): 15 s on 4 vCPUs (AMD EPYC).", "r²SCAN+U single point, 9 runs: from 13 s (11 atoms, 75 k-points, light settings) to 46 s (22 atoms, 36 k-points, spin-polarised, light settings) on 4 vCPUs (Intel Xeon), summing to 3.8 min.", "r²SCAN+U single point, 7 runs (spin-polarised): from 7 s (22 atoms, 48 k-points, light settings) to 28 s (22 atoms, 144 k-points) on 16 vCPUs, summing to 2.4 min.", "r²SCAN+U relaxation (11 atoms, 60 k-points, spin-polarised, 6 steps): 15 s on 16 vCPUs (Intel Xeon).", "r²SCAN+U single point with band energies, 3 runs (22 atoms, 144 k-points, spin-polarised): from 50 s (bands at 77 k-points) to 67 s (bands at 61 k-points) on 16 vCPUs (Intel Xeon), summing to 3.0 min.", "Together these used 1.8 vCPU-hours."]}}